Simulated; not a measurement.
{"formula": "CoIrTe4", "space_group": "P2/m", "property": "Mössbauer parameters", "of": {"nucleus": "193Ir"}, "method": {"name": "r²SCAN+rVV10", "program": "dft", "known_error": "These runs use's own PAW data, which differ from the ground state's."}, "notes": ["Spin–orbit coupling is left out, which can move the gradients at and beside Ir and Te. In our tests it moved some heavy elements' by next to nothing, and Bi's in Bi₂Se₃ by over half."], "values": {"sites": {"Ir": {"isomer_shift_mm_per_s": -0.36, "quadrupole_splitting_mm_per_s": 0.66, "Vzz_1e21_V_per_m2": 4.27, "asymmetry": 0.08, "Vzz_axis": "at 55° to its shortest bond (to Te)"}}}, "structure": {"cell": {"a": 5.494, "b": 3.856, "c": 6.653, "beta": 90.17}, "sites": [["Co", "1a", 0, 0, 0], ["Ir", "1f", 0, 0.5, 0.5], ["Te", "2m", 0.2513, 0, 0.6763], ["Te", "2n", 0.2389, 0.5, 0.1563]], "relaxed_in": "r²SCAN+rVV10", "starting_structure": "a calculated one from the Alexandria database"}, "ground_state": {"method": "r²SCAN+rVV10", "program": "dft", "energy_above_hull_meV_per_atom": 41, "magnetic_order": "none"}, "notes_on_the_results": {"notes": ["The parameters are for atoms at rest. Velocities are for the γ ray of 73 keV. The splitting has the sign of eQVzz, for the ground level's tabulated quadrupole moment Q of +751 mb (Stone, IAEA, INDC(NDS)-0833, 2021).", "At Ir, a coarser mesh of k-points changes the quadrupole splitting by 0.03 mm/s.", "By Löwdin's projections in the DFT code, Ir's d orbitals hold 8.15 electrons, and dxy + dx²−y² − (dxz + dyz)/2 − dz² is +0.02, with z along the axis of Vzz. These counts move charge from anions to cations, so they compare only between sites with like neighbours, and to about 0.03 electron. A positive imbalance makes Vzz more positive, but uneven p orbitals, which aren't counted, often outweigh it.", "The isomer shift is against Ir metal, from the density at the nucleus by a straight line that is fitted to the measured shifts of 7 sites. So few sites make the known error itself unsure, and five of them are complex ions, which we calculated in salts of our own choice."]}, "run_times": {"this_property": ["r²SCAN+rVV10 single point with electric field gradients (6 atoms, 2,772 k-points): 27 s on 16 vCPUs (Intel Xeon).", "r²SCAN+rVV10 single point with electric field gradients on a coarser k-mesh as a check (6 atoms, 1,296 k-points): 99 s on 4 vCPUs (Intel Xeon).", "r²SCAN+rVV10 single point (6 atoms, 630 k-points): 15 s on 16 vCPUs (AMD EPYC).", "Together these used 18 vCPU-minutes."]}}